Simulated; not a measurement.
{"formula": "PbCd(SeO4)2", "space_group": "R-3", "property": "relaxed structure and formation energy", "method": {"name": "r²SCAN", "program": "dft", "known_error": "On oxides and halides in our tests, it missed measured formation enthalpies by 0.07 eV per atom and volumes by 1% on average. Its competing phases and elements may have used any of our builds. Put on one zero, their energies agreed within 0.13 meV per atom in nine of ten, but about one magnetic run in fifty ended in another state."}, "notes": ["A learned potential took the relaxation's first steps, and DFT finished it. No distortion of lower symmetry was looked for, except any that an order of spins or orbitals brings, so the crystal may be unstable against one.", "The values with spin–orbit coupling rest on a further run, with no atom moved. All the others leave it out. In our tests on four compounds of Pb, formation energies lay 0.12 eV per atom below measured enthalpies on average without the coupling, and 0.03 below with it.", "The hull is built from a list of measured and predicted phases of these elements, in the same method. Most of those were relaxed by a learned potential and then loosely by DFT, which in a few left the potential's cell as it was.", "Without spin–orbit coupling, which lowers free atoms of Tl, Pb, Bi and Po, the cohesive energy is too high.", "A label such as O1 counts that element's sites, in the structure's order.", "The formation energy is relative to fcc Pb, hcp Cd, trigonal Se and O₂ molecules.", "Our list of phases has no other structure of this formula, so none was compared.", "The gap in r²SCAN is typically 20 to 30% too narrow, by our tests.", "With spin–orbit coupling a gap in r²SCAN is usually too narrow, so it needn't be nearer the real one than the gap without."], "values": {"formation_energy_eV_per_atom": -0.98, "energy_above_hull_meV_per_atom": 38, "cohesive_energy_eV_per_atom": 3.62, "band_gap_eV": 3.93, "gap_is_direct": false, "least_direct_gap_eV": 4.1, "density_g_per_cm3": 6.07, "volume_Å3_per_atom": 13.81, "magnetic_order": "none", "formation_energy_with_spin_orbit_eV_per_atom": -0.946, "band_gap_with_spin_orbit_eV": 3.73, "least_direct_gap_with_spin_orbit_eV": 3.89, "dimensions_of_bonding": 3, "is_polar": false, "nearest_neighbours_Å": {"Se–O": 1.65, "Cd–O": 2.31, "Pb–O": 2.85}, "neighbours": {"Pb": "12 O (6 at 2.85 and 6 at 2.95 Å) [PbO₁₂ cuboctahedron]", "Cd": "6 O at 2.31 Å [CdO₆ octahedron]", "Se": "4 O at 1.65 Å [SeO₄ tetrahedron]", "O1": "1 Se at 1.65 Å and 3 Pb at 2.95 Å", "O2": "1 Se at 1.65 Å, 1 Cd at 2.31 Å (Se–O–Cd 123°) and 1 Pb at 2.85 Å"}, "lowest_mixture_of_other_formulas": [{"formula": "CdSeO4", "space_group": "Cmcm", "share_of_atoms": 0.5, "formation_energy_eV_per_atom": -0.992, "structure_is_from": "the Materials Project"}, {"formula": "PbSeO4", "space_group": "P2_1/c", "share_of_atoms": 0.5, "formation_energy_eV_per_atom": -1.043, "structure_is_from": "the Materials Project"}], "energy_above_that_mixture_meV_per_atom": 38}, "structure": {"cell": {"a": 5.106, "c": 22.024}, "sites": [["Pb", "3a", 0, 0, 0], ["Cd", "3b", 0, 0, 0.5], ["Se", "6c", 0, 0, 0.2513], ["O", "6c", 0, 0, 0.3261], ["O", "18f", 0.014, 0.3704, 0.4378]], "relaxed_in": "r²SCAN", "before_relaxation": {"source": "a calculated one from the Alexandria database", "space_group": "R-3", "cell": {"a": 5.184, "c": 22.582}, "sites": [["Pb", "3a", 0, 0, 0], ["Cd", "3b", 0, 0, 0.5], ["Se", "6c", 0, 0, 0.2511], ["O", "6c", 0, 0, 0.3253], ["O", "18f", 0.0136, 0.3685, 0.4378]]}}, "notes_on_the_results": {"notes": ["Through its 12 O, Pb shares edges with 6 Pb and 6 Se, and corners with 6 Cd. Through its 6 O, Cd shares corners with 6 Pb and 6 Se. Through its 4 O, Se shares edges with 3 Pb, and corners with 3 Cd.", "No moments survive from a start with parallel spins.", "The band gap is indirect, from the zone-boundary point k = (0, 0.5, 1) to the zone-boundary point k = (0, 0, 1.5). The least direct gap lies at the zone-boundary point k = (0, 0, 1.5). Here k is in the reciprocal axes of the conventional cell."]}, "run_times": {"relaxation_and_ground_state": ["The learned potential PET-MAD, first guess at the structure, which DFT may not use (12 atoms): 14 s on 4 vCPUs (Intel Xeon).", "r²SCAN single point, 2 runs (12 atoms): 6 s (49 k-points) and 12 s (64 k-points, spin-polarised) on 4 vCPUs (Intel Xeon).", "r²SCAN relaxation (12 atoms, 64 k-points, 7 steps): 17 s on 4 vCPUs (Intel Xeon).", "r²SCAN relaxation (12 atoms, 256 k-points, 2 steps): 5 s on 16 vCPUs (AMD EPYC).", "r²SCAN single point with band energies, 2 runs (12 atoms, 64 k-points): 8 s (bands at 18 k-points) and 14 s (bands at 68 k-points) on 4 vCPUs (Intel Xeon).", "r²SCAN+SOC single point with band energies, 2 runs (12 atoms, 49 k-points): 6 s (with a search for the band edges over many further k-points) and 9 s (bands at 10 k-points) on 16 vCPUs.", "Together these used 10 vCPU-minutes."]}}